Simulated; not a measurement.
{"formula": "C8H24Br2N4", "space_group": "P2_1/c", "property": "Bader charges", "method": {"name": "r²SCAN+rVV10, with Bader's analysis of the density", "program": "our DFT code", "known_error": "In our tests on over 100 crystals, our DFT code's and VASP's mean charges of an element differed by 0.01 e in the median, and by about 0.3 e at most, in perchlorates, where our DFT code's match a calculation with all the electrons."}, "notes": ["Sites are numbered by element in the order of the structure's list, and are given only where an element's atoms differ by 0.05 e or more.", "A Bader charge is not an oxidation state: in a salt it's usually smaller, and in an alloy it also counts how the atoms share the space.", "Our own script averages the atoms' charges, and gives any maximum of the density on a bond between two like atoms of a non-metal or metalloid to those atoms.", "The remaining notes are on the crystal's structure and ground state.", "In a crystal of molecules, the gap in r²SCAN+rVV10 was typically 35 to 45% narrower than by G₀W₀ in our tests."], "values": {"mean_charges_e": {"C": 0.25, "H": 0.17, "N": -1.14, "Br": -0.74}, "charges_of_unlike_sites_e": {"C1": 0.03, "C2": 0.34, "C3": 0.34, "C4": 0.29, "H1": 0.01, "H2": 0.02, "H3": 0.06, "H4": 0.39, "H5": 0.02, "H6": 0.02, "H7": 0.0, "H8": 0.02, "H9": 0.51, "H10": 0.05, "H11": 0.46, "H12": 0.46, "N1": -1.12, "N2": -1.17}, "mean_basin_volumes_Å3": {"C": 7.8, "H": 5.4, "N": 12.6, "Br": 41.6}}, "structure": {"cell": {"a": 5.791, "b": 12.478, "c": 9.294, "beta": 100.34}, "sites": [["C", "4e", 0.0289, 0.2157, 0.1396], ["C", "4e", 0.0796, 0.524, 0.0657], ["C", "4e", 0.096, 0.6319, 0.2838], ["C", "4e", 0.2208, 0.1695, 0.0667], ["H", "4e", 0.0998, 0.2217, 0.7177], ["H", "4e", 0.101, 0.7545, 0.4442], ["H", "4e", 0.146, 0.1177, 0.9755], ["H", "4e", 0.173, 0.0364, 0.3119], ["H", "4e", 0.1681, 0.5682, 0.3606], ["H", "4e", 0.1797, 0.0391, 0.6319], ["H", "4e", 0.2088, 0.5767, 0.0283], ["H", "4e", 0.2435, 0.6711, 0.2465], ["H", "4e", 0.2324, 0.1863, 0.4445], ["H", "4e", 0.3485, 0.1221, 0.1411], ["H", "4e", 0.4501, 0.2002, 0.5929], ["H", "4e", 0.4593, 0.2246, 0.9423], ["N", "4e", 0.0564, 0.0879, 0.3465], ["N", "4e", 0.35, 0.2425, 0.5076], ["Br", "4e", 0.367, 0.6114, 0.7012]], "relaxed_in": "r²SCAN+rVV10", "starting_structure": "a measured one from the Crystallography Open Database"}, "ground_state": {"method": "r²SCAN+rVV10", "program": "our DFT code", "energy_above_hull_meV_per_atom": 84, "magnetic_order": "none"}, "notes_on_the_results": {"notes": ["The remaining notes are on the crystal's structure and ground state.", "Its volume ends 5% smaller than in the measured structure from which it began. The calculation leaves out thermal and zero-point expansion."]}, "run_times": {"this_property": ["Our DFT code, r²SCAN+rVV10 single point with Bader charges (76 atoms, 60 k-points): 30 s on 16 vCPUs (AMD EPYC)."]}}